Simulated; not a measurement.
{"formula": "Sr2MgBiSb", "space_group": "Cmc2_1", "property": "Pockels effect", "method": {"name": "r²SCAN perturbation theory for χ⁽²⁾, the Raman tensors and the Born charges, and r²SCAN+rVV10 finite displacements for the vibrations at Γ, in a clamped cell at 0 K and at low optical frequency", "program": "The DFT code, with our own scripts for combining those by Veithen, Gonze and Ghosez's formula", "known_error": "In our tests on three crystals whose gaps in r²SCAN are under 1.5 eV, CdSe's r was 0.9 times the measured one, GaAs's 1.4 times, and CuCl's had the wrong sign."}, "notes": ["r is in Voigt's notation, with x, y and z along a, b and c. Symmetry gives the entries that aren't listed, and all change sign in the inverted crystal.", "Each largest value is over all polarisations of the light and directions of the field. The field's sense, which isn't given, is the one that makes r positive, and its parts' signs follow that.", "A field E changes the refractive index n by −n³rE/2.", "If spin–orbit coupling, which this response leaves out, makes the real gap narrower than r²SCAN's is without it, the electrons' response is probably larger, and if it closes or inverts the gap these values don't hold.", "The tests that give the known error had no compound of Bi.", "The remaining notes are on the crystal's structure and ground state.", "Without spin–orbit coupling, the gap in r²SCAN+rVV10 of a compound of Pb, Bi or Po can be far wider than the real one, as it is in PbTe and Bi₂Te₃.", "With spin–orbit coupling a gap in r²SCAN+rVV10 is usually too narrow, so it needn't be nearer the real one than the gap without."], "structure": {"cell": {"a": 4.822, "b": 18.128, "c": 7.845}, "sites": [["Sr", "4a", 0, 0.0262, 0], ["Sr", "4a", 0, 0.1993, 0.3149], ["Mg", "4a", 0, 0.4051, 0.1557], ["Bi", "4a", 0, 0.173, 0.7501], ["Sb", "4a", 0, 0.4371, 0.7875]], "relaxed_in": "r²SCAN+rVV10", "starting_structure": "a calculated one from the Open Quantum Materials Database"}, "values": {"largest_r_pm_per_V": 2.63, "largest_n3r_pm_per_V": 71.8, "largest_n3r_over_the_permittivity_along_the_field_pm_per_V": 4.58, "of_the_largest_r": {"light_polarised": "at θ = 59° from z and φ = 90° from x", "field": "at θ = 31° from z and φ = 90° from x", "electrons_part_pm_per_V": 1.47, "ions_part_pm_per_V": 1.16, "clamped_permittivity_along_the_field": 15.7, "vibrations_that_give_most": [{"frequency_cm-1": 64, "part_pm_per_V": 0.64, "kinetic_energy": "47% on Bi, 29% on Sr and 22% on Sb"}, {"frequency_cm-1": 97, "part_pm_per_V": 0.38, "kinetic_energy": "58% on Sb, 23% on Bi and 16% on Sr"}, {"frequency_cm-1": 125, "part_pm_per_V": -0.37, "kinetic_energy": "69% on Sr and 27% on Sb"}]}, "r_pm_per_V": {"r23": 2.51, "r42": 1.54, "r33": 1.5, "r13": 0.68, "r51": -0.46}, "electrons_parts_pm_per_V": {"r23": 1.09, "r42": 1.1, "r33": 1.26, "r13": -0.36, "r51": -0.37}, "ions_parts_pm_per_V": {"r23": 1.43, "r42": 0.45, "r33": 0.24, "r13": 1.03, "r51": -0.09}, "refractive_indices_for_light_polarised": {"along a": 3.075, "along b": 3.017, "along c": 3.002}}, "ground_state": {"method": "r²SCAN+rVV10", "program": "dft", "energy_above_hull_meV_per_atom": 0, "magnetic_order": "none"}, "notes_on_the_results": {"notes": ["The electrons' response keeps r²SCAN's own gap, which is about 1.1 eV on its k-mesh, though a mesh can miss the band edges. The cell is clamped, as above its acoustic resonances, so the part that a piezoelectric strain adds is left out.", "The product n³r is largest for about the same light and field as r.", "The ratio of n³r to the clamped permittivity along the field is largest for about the same light and field as r."]}, "run_times": {"this_property": ["r²SCAN DFPT Raman tensors and χ⁽²⁾ with their ground state (10 atoms, 75 k-points, 600-point k-mesh for the density and further k-points of its own for the field's response): 23 min on 16 vCPUs (Intel Xeon).", "r²SCAN+rVV10 finite-difference Γ-point phonons with their ground state (10 atoms, 80 k-points): 2.1 min on 16 vCPUs (Intel Xeon).", "r²SCAN DFPT permittivity and Born charges with their ground state (10 atoms, 80 k-points, 270-point k-mesh for the density and further k-points of its own for the field's response): 85 s on 16 vCPUs (AMD EPYC).", "Together these used 7.1 vCPU-hours."]}}